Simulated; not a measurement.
{"formula": "Sr4BiO7", "space_group": "P2_1", "property": "electronic permittivity and Born charges", "method": {"name": "HSE06 perturbation theory, with the ions held, on the structure from r²SCAN, in its magnetic order", "program": "dft", "known_error": "In our tests of HSE06 on 15 magnetic insulators, beside four in which it gave no value or didn't finish, the electronic permittivity was typically 6% from the measured one, and no crystal's mean error was much over 10%, except in two compounds of Eu, whose values were 20 and 51% too high."}, "notes": ["The indices and the reflectance, at normal incidence, hold well below the gap and above the vibrations, and the polarisability is by Clausius and Mossotti's relation. A single permittivity is a mean over directions, and the single index and the reflectance follow from the mean electronic permittivity. The principal indices are listed lowest first, and the birefringence is their spread.", "Tensors have x along a and y in the plane of a and b, and a Born tensor is that of the atom at its site's listed position, with a row for each direction of the field. An element's sites are numbered in the structure's order.", "The structure's stability wasn't tested in HSE06.", "The values leave out spin–orbit coupling.", "The remaining notes are on the crystal's structure and ground state.", "Where the moments lie on non-metals, the gap in r²SCAN can be far narrower than a hybrid functional's.", "r²SCAN can choose the wrong magnetic order, or give one to a crystal that really has none."], "caution": "Some of these results are doubtful; see the notes after them.", "structure": {"cell": {"a": 7.071, "b": 6.047, "c": 9.21, "beta": 99.97}, "sites": [["Sr", "2a", -0.0003, 0, 0.3805], ["Sr", "2a", 0.1154, 0.5428, 0.0794], ["Sr", "2a", 0.4023, 0.4968, 0.4404], ["Sr", "2a", 0.4898, 0.4914, 0.871], ["Bi", "2a", 0.2436, 0.003, 0.7525], ["O", "2a", 0.048, 0.4389, 0.3351], ["O", "2a", 0.166, 0.2999, 0.8628], ["O", "2a", 0.2151, 0.8383, 0.9449], ["O", "2a", 0.2645, 0.1896, 0.5664], ["O", "2a", 0.3187, 0.8845, 0.3212], ["O", "2a", 0.3231, 0.7135, 0.6492], ["O", "2a", 0.4617, 0.5513, 0.16]], "relaxed_in": "r²SCAN", "starting_structure": "a calculated one from the Alexandria database"}, "values": {"electronic_permittivity": 3.67, "refractive_index": 1.92, "principal_refractive_indices": [1.882, 1.905, 1.958], "birefringence": 0.076, "reflectance_below_the_gap": 0.099, "electronic_polarisability_Å3_per_formula_unit": 21.8, "electronic_permittivity_tensor": [[3.7, 0, -0.15], [0, 3.63, 0], [-0.15, 0, 3.68]], "born_charges_e": [{"site": "Sr1", "mean": 2.45, "tensor": [[2.46, -0.01, 0.36], [-0.12, 2.6, 0.16], [0.2, 0.12, 2.3]]}, {"site": "Sr2", "mean": 2.53, "tensor": [[2.99, 0.27, -0.49], [0.25, 2.08, 0.05], [-0.48, -0.13, 2.51]]}, {"site": "Sr3", "mean": 2.48, "tensor": [[2.75, 0.13, -0.33], [-0.01, 2.33, -0.18], [-0.25, -0.2, 2.37]]}, {"site": "Sr4", "mean": 2.43, "tensor": [[2.12, -0.17, 0.2], [-0.15, 2.48, 0.04], [0.28, 0.01, 2.7]]}, {"site": "Bi", "mean": 4.38, "tensor": [[4.55, -0.01, 0.13], [0.25, 4.28, 0.36], [-0.22, 0.04, 4.29]]}, {"site": "O1", "mean": -2.15, "tensor": [[-2.67, 0, -0.23], [0.05, -1.7, 0.21], [-0.3, 0.18, -2.09]]}, {"site": "O2", "mean": -2.22, "tensor": [[-2.07, 0.11, 0.2], [0.05, -2.45, -0.54], [0.27, -0.45, -2.12]]}, {"site": "O3", "mean": -2.22, "tensor": [[-2.08, -0.13, 0.15], [-0.28, -2.12, 0.61], [0.3, 0.63, -2.45]]}, {"site": "O4", "mean": -2.14, "tensor": [[-2.01, 0.01, 0.17], [-0.1, -2.13, 0.22], [0.25, 0.36, -2.29]]}, {"site": "O5", "mean": -1.12, "tensor": [[-1.3, -0.22, -0.06], [-0.13, -0.97, 0.22], [0.05, 0.28, -1.09]]}, {"site": "O6", "mean": -2.16, "tensor": [[-1.93, 0.12, 0.16], [0.17, -2.59, -0.47], [0.18, -0.3, -1.98]]}, {"site": "O7", "mean": -2.26, "tensor": [[-2.81, 0.15, -0.26], [0.38, -1.82, 0.01], [-0.29, -0.07, -2.15]]}]}, "ground_state": {"method": "r²SCAN", "program": "dft", "energy_above_hull_meV_per_atom": 52, "magnetic_order": "ferromagnetic", "kind_of_order_is_decided_in_this_method": false}, "notes_on_the_results": {"notes": ["Where the gap without exact exchange is narrow or closed, as it is here, HSE06's electronic permittivity can be far off. In our test on PbS, as HSE06 relaxed it, it was 24% too low.", "The remaining notes are on the crystal's structure and ground state.", "The magnetic order is undecided, since the lowest states are too close to rank with confidence."]}, "run_times": {"this_property": ["HSE06 single point (24 atoms, 24 k-points, spin-polarised): 2.0 min on 16 vCPUs (AMD EPYC).", "HSE06 DFPT permittivity and Born charges with their ground state (24 atoms, 24 k-points, spin-polarised): 74 min on 32 vCPUs (AMD EPYC).", "Together these used 40 vCPU-hours."]}}